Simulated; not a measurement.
{"series": "β-Hydride elimination from vinyl in Zn(vinyl)Z, in the gas", "what_changes": "the ligand Z, which stays", "about": "These values are gathered from the members' own records, and the series may have further members that aren't given here. A pair of members is compared in the methods that have both. The methods disagree on it if two put it in opposite orders, each by more than any stated margin, and it's otherwise too close to tell if one is within that margin. Signs are counted likewise. A percentage is null where the mean size is within the margin. Agreement between methods doesn't show that they're right.", "quantities": [{"quantity": "the reaction's enthalpy at 298 K, in kJ/mol", "methods_and_checks": ["Single points, in Gaussian bases, on PBE0-D3(BJ) structures, with shared vibrational and spin–orbit terms. CCSD(T) is in a triple-zeta basis, with MP2's correction to quadruple zeta. A member may never have been made. The check that follows covers only the members that are marked as within it. On 16 measured enthalpies of reductive elimination (of H2, CH4, SiH4 or a halogen, mostly from groups 13 and 14), ωB97M-V is off by a mean of 11 kJ/mol (3.7%), and passes the marks that were set beforehand."], "members": [{"member": "ZnH(vinyl) (Z = H)", "ωB97M-V": 160.8, "PBE0-D3(BJ)": 181.7, "r²SCAN-D4": 173.9, "ωB97M(2)": 160.4, "CCSD(T)": 164.4}, {"member": "ZnMe(vinyl) (Z = Me)", "ωB97M-V": 159.3, "PBE0-D3(BJ)": 180.0, "r²SCAN-D4": 171.8, "ωB97M(2)": 159.0, "CCSD(T)": 162.0}, {"member": "Zn(vinyl)2 (Z = vinyl, vinyl)", "ωB97M-V": 159.7, "PBE0-D3(BJ)": 180.5, "r²SCAN-D4": 172.3, "ωB97M(2)": 159.5, "CCSD(T)": 162.7}, {"member": "Zn(vinyl)Cl (Z = Cl)", "ωB97M-V": 158.5, "PBE0-D3(BJ)": 180.0, "r²SCAN-D4": 171.3, "ωB97M(2)": 158.4, "CCSD(T)": 163.2}], "agreement": {"margin": 4.0, "all methods": {"on_each_member's_sign": {"agree": 4, "disagree": 0}, "on_each_pair's_order": {"agree": 0, "disagree": 0, "too_close_to_tell": 6}}, "PBE0-D3(BJ) against ωB97M-V": {"on_each_member's_sign": {"agree": 4, "disagree": 0}, "on_each_pair's_order": {"agree": 0, "disagree": 0, "too_close_to_tell": 6}, "mean_difference": 21.0, "mean_absolute_difference_as_percent_of_the_mean_size": 13.1, "mean_absolute_difference_in_changes_between_members_as_percent_of_their_mean_size": null}, "r²SCAN-D4 against ωB97M-V": {"on_each_member's_sign": {"agree": 4, "disagree": 0}, "on_each_pair's_order": {"agree": 0, "disagree": 0, "too_close_to_tell": 6}, "mean_difference": 12.8, "mean_absolute_difference_as_percent_of_the_mean_size": 8.0, "mean_absolute_difference_in_changes_between_members_as_percent_of_their_mean_size": null}, "ωB97M(2) against ωB97M-V": {"on_each_member's_sign": {"agree": 4, "disagree": 0}, "on_each_pair's_order": {"agree": 0, "disagree": 0, "too_close_to_tell": 6}, "mean_difference": -0.25, "mean_absolute_difference_as_percent_of_the_mean_size": 0.2, "mean_absolute_difference_in_changes_between_members_as_percent_of_their_mean_size": null}, "CCSD(T) against ωB97M-V": {"on_each_member's_sign": {"agree": 4, "disagree": 0}, "on_each_pair's_order": {"agree": 0, "disagree": 0, "too_close_to_tell": 6}, "mean_difference": 3.5, "mean_absolute_difference_as_percent_of_the_mean_size": 2.2, "mean_absolute_difference_in_changes_between_members_as_percent_of_their_mean_size": null}}}, {"quantity": "the saddle point's enthalpy over the separate reactants at 298 K, in kJ/mol", "methods_and_checks": ["Single points, in Gaussian bases, on PBE0-D3(BJ) structures, with shared vibrational and spin–orbit terms. CCSD(T) is in a triple-zeta basis, with MP2's correction to quadruple zeta. A member may never have been made. The check that follows covers only the members that are marked as within it. A check on 9 measured activation energies (of β-hydride elimination from alkyls of B, Al and Ga, and of the decay of SiH4, Si2H6 and GeH4) missed its marks, as only 5 gave a saddle in PBE0. With ωB97M-V added for such saddles, 9 of the same cases give one, and ωB97M-V is off by a mean of 10 kJ/mol (6.3%), and most on Si2H6, whose saddle lies under its products. Its changes between like molecules are 83% off, and too few are clear for a verdict."], "members": [{"member": "ZnH(vinyl) (Z = H)", "ωB97M-V": 228.3, "PBE0-D3(BJ)": 229.6, "r²SCAN-D4": 210.8, "ωB97M(2)": 229.0, "CCSD(T)": 228.2}, {"member": "ZnMe(vinyl) (Z = Me)", "ωB97M-V": 237.1, "PBE0-D3(BJ)": 238.1, "r²SCAN-D4": 220.6, "ωB97M(2)": 238.0, "CCSD(T)": 237.7}, {"member": "Zn(vinyl)2 (Z = vinyl, vinyl)", "ωB97M-V": 234.0, "PBE0-D3(BJ)": 235.4, "r²SCAN-D4": 217.2, "ωB97M(2)": 234.9, "CCSD(T)": 235.9}, {"member": "Zn(vinyl)Cl (Z = Cl)", "ωB97M-V": 255.6, "PBE0-D3(BJ)": 258.4, "r²SCAN-D4": 244.3, "ωB97M(2)": 257.8, "CCSD(T)": 256.6}], "agreement": {"margin": 4.0, "all methods": {"on_each_member's_sign": {"agree": 4, "disagree": 0}, "on_each_pair's_order": {"agree": 5, "disagree": 0, "too_close_to_tell": 1}}, "PBE0-D3(BJ) against ωB97M-V": {"on_each_member's_sign": {"agree": 4, "disagree": 0}, "on_each_pair's_order": {"agree": 5, "disagree": 0, "too_close_to_tell": 1}, "mean_difference": 1.62, "mean_absolute_difference_as_percent_of_the_mean_size": 0.7, "mean_absolute_difference_in_changes_between_members_as_percent_of_their_mean_size": 6.5}, "r²SCAN-D4 against ωB97M-V": {"on_each_member's_sign": {"agree": 4, "disagree": 0}, "on_each_pair's_order": {"agree": 5, "disagree": 0, "too_close_to_tell": 1}, "mean_difference": -15.5, "mean_absolute_difference_as_percent_of_the_mean_size": 6.5, "mean_absolute_difference_in_changes_between_members_as_percent_of_their_mean_size": 22.2}, "ωB97M(2) against ωB97M-V": {"on_each_member's_sign": {"agree": 4, "disagree": 0}, "on_each_pair's_order": {"agree": 5, "disagree": 0, "too_close_to_tell": 1}, "mean_difference": 1.18, "mean_absolute_difference_as_percent_of_the_mean_size": 0.5, "mean_absolute_difference_in_changes_between_members_as_percent_of_their_mean_size": 5.3}, "CCSD(T) against ωB97M-V": {"on_each_member's_sign": {"agree": 4, "disagree": 0}, "on_each_pair's_order": {"agree": 5, "disagree": 0, "too_close_to_tell": 1}, "mean_difference": 0.85, "mean_absolute_difference_as_percent_of_the_mean_size": 0.4, "mean_absolute_difference_in_changes_between_members_as_percent_of_their_mean_size": 7.5}}}]}